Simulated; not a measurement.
{"material": "amorphous Si₃₆N₃₄H₃₀ at 2.530 g/cm³", "family": "covalent amorphous films", "design": {"base": "Si", "second": "N", "second_percent": 34, "third": "H", "third_percent": 30, "fourth": null, "fourth_percent": 0, "packing": 98}, "nominal_atomic_percent": {"H": 30.0, "N": 34.0, "Si": 36.0}, "method": "One cell of this glass, which learned potentials quenched from the melt and DFT then relaxed. One cell's values scatter about the glass's. Springs hindered gas molecules from forming while it was hot, and where there is Si they also hinder any O from bonding to C or H. The density is an input. So fast a quench leaves far more dangling bonds than a real film has, and the composition may really crystallise or unmix. VASP then calculated the cells in r²SCAN+rVV10 at one k-point, without spin. A cell counts as relaxed if no force is over 0.15 eV/Å. A learned potential proposes how the ions follow a strain or a field, and directions in which it slides are pinned. That can leave one cell's modulus a fifth too high. The moduli are Voigt's averages, an upper bound. Neighbours are counted within 0.4 Å of the sum of their covalent radii but not across four-membered rings, and their means are over the atoms other than hydrogen. The mean bond length averages each kind of bond's median, and leaves out bonds to hydrogen. The formation energy is from the elements' crystals and molecules, whose runs had their own cutoff and k-meshes, with no correction. The electrons' responses are plain r²SCAN's. The spectrum is of independent electrons on a finer mesh, with the empty bands raised by HSE06's shift. The index is at 633 nm, from ε∞ in a finite field, with that spectrum's dispersion. A defect's absorption can pull a cell's index below √ε∞.", "check_against_measurements": {"summary": "Against measurements on deposited films, at their measured densities, this method's mean error, and its root-mean-square error in a change, were: Young's modulus 15% high and 31% (9 cases, and 4 with no value); index 31% high and 76% (10 cases, and 7 with no value); dielectric constant κ 4% low and 23% (13 cases, and 1 with no value). Over amorphous materials of all sorts, they were 1% high and 2% for 50 bond lengths, and 1% high and 13% for 53 coordination numbers. The index did no better than predicting no change. No formation energy or thermal conductivity was compared.", "properties": {"Young's modulus": {"bar": "missed, with an error in a change of 31%, against a bar of 22% and 143% for predicting no change", "least_change_taken_as_resolved": "37%"}, "dielectric constant κ": {"bar": "missed, with an error in a change of 23%, against a bar of 15% and 40% for predicting no change", "least_change_taken_as_resolved": "27%"}, "mean bond length": {"bar": "missed, with an error in a change of 2.7% among films, against a bar of 2% and 22% for predicting no change", "least_change_taken_as_resolved": "4%"}, "mean coordination number": {"bar": "missed, with an error in a change of 13% (15% among films), against a bar of 10% and 69% for predicting no change", "least_change_taken_as_resolved": "17%"}}, "failed": {"refractive index": "an error in a change of 76%, against a bar of 3.5% and 18% for predicting no change"}}, "atoms_in_the_cell": {"H": 38, "N": 44, "Si": 46}, "density_g_per_cm3": 2.53, "youngs_modulus_gpa": 143.362, "mean_coordination": 3.533, "mean_bond_length_angstrom": 1.77, "formation_energy_ev_per_atom": -0.64, "pressure_gpa": 3.923, "static_dielectric_constant": 7.255, "refractive_index": 2.182, "bulk_modulus_gpa": 100.523, "shear_modulus_gpa": 56.786, "electronic_dielectric_constant": 4.323, "hse06_gap_between_levels_at_gamma_ev": 1.839, "failures": [], "structure_from_the_learned_potential": {"cubic_cell_side_angstrom": 10.851, "positions_angstrom": {"H": [[10.248, 9.327, 5.189], [4.44, 2.529, 10.009], [10.085, 5.374, 2.878], [4.73, 9.397, 0.894], [8.221, 5.471, 10.407], [5.417, 2.286, 4.797], [5.263, 8.045, 9.191], [5.422, 0.86, 0.922], [5.81, 2.514, 2.192], [5.086, 10.303, 5.239], [6.741, 8.692, 4.446], [1.753, 8.971, 9.993], [0.269, 9.644, 0.941], [8.032, 7.916, 9.035], [7.369, 6.278, 8.159], [6.559, 3.63, 6.472], [10.085, 2.233, 10.655], [3.334, 2.192, 5.702], [8.664, 9.85, 3.584], [3.093, 0.293, 0.831], [4.143, 6.554, 8.095], [10.218, 5.242, 0.9], [6.205, 6.72, 10.085], [2.423, 0.893, 4.001], [0.413, 0.669, 0.116], [3.838, 1.683, 2.987], [7.857, 8.301, 3.001], [6.322, 10.595, 3.144], [3.81, 10.53, 3.246], [4.659, 4.189, 5.784], [6.993, 10.392, 0.015], [6.216, 7.587, 1.998], [2.249, 2.152, 10.253], [1.446, 6.657, 0.939], [8.522, 6.257, 1.735], [1.352, 4.338, 10.515], [2.967, 7.513, 10.071], [7.836, 6.576, 3.537]], "N": [[8.84, 2.923, 8.497], [2.163, 8.715, 2.422], [9.983, 3.828, 4.971], [2.096, 9.611, 5.138], [8.461, 8.174, 6.633], [10.176, 6.666, 5.08], [1.576, 3.067, 3.539], [7.776, 2.968, 0.47], [5.237, 1.51, 7.323], [7.58, 3.98, 3.325], [2.995, 7.009, 5.897], [8.636, 0.249, 6.843], [9.482, 9.926, 9.821], [2.482, 0.976, 7.821], [5.504, 5.924, 4.122], [1.651, 9.855, 9.508], [6.337, 9.78, 7.755], [6.293, 4.064, 9.251], [0.209, 10.688, 3.337], [4.388, 8.157, 3.925], [5.716, 7.434, 6.566], [8.782, 1.449, 4.128], [3.957, 5.118, 10.118], [10.608, 0.819, 8.438], [0.759, 3.229, 8.016], [3.544, 3.644, 7.845], [10.067, 5.435, 7.462], [0.601, 8.033, 7.094], [3.316, 3.692, 1.434], [10.404, 7.042, 9.671], [10.383, 7.903, 2.591], [3.851, 6.474, 1.79], [8.466, 8.448, 0.598], [9.893, 2.889, 2.276], [1.636, 4.482, 5.867], [7.805, 5.488, 5.778], [8.944, 0.465, 1.468], [7.293, 1.173, 9.12], [0.733, 1.559, 5.752], [1.765, 5.805, 8.444], [5.971, 4.911, 1.122], [4.492, 10.8, 9.48], [3.464, 9.079, 7.557], [1.58, 6.218, 3.498]], "Si": [[9.007, 3.095, 3.756], [8.386, 10.139, 0.338], [9.174, 2.09, 0.93], [0.901, 1.585, 7.498], [3.313, 3.05, 3.05], [9.158, 8.225, 9.892], [9.548, 5.273, 5.845], [1.307, 0.272, 4.664], [4.57, 3.764, 9.223], [0.777, 3.192, 5.09], [4.285, 4.596, 4.431], [7.853, 0.92, 5.45], [2.225, 8.464, 6.463], [3.008, 10.395, 8.619], [5.089, 7.103, 2.769], [0.176, 10.702, 9.769], [6.186, 2.278, 6.064], [1.981, 4.345, 7.556], [0.309, 6.665, 8.128], [6.383, 10.118, 4.56], [5.119, 8.538, 7.822], [10.141, 4.014, 8.495], [2.39, 5.714, 4.913], [4.626, 7.154, 5.301], [7.214, 5.454, 4.175], [9.984, 5.454, 10.319], [6.769, 3.543, 1.797], [3.64, 2.042, 7.134], [4.444, 10.759, 0.378], [7.692, 9.697, 6.74], [6.617, 5.356, 10.396], [10.093, 8.126, 5.974], [5.866, 0.415, 8.506], [0.692, 2.795, 2.156], [10.755, 6.509, 3.504], [4.239, 5.041, 0.947], [0.547, 9.272, 2.318], [8.909, 1.162, 8.27], [7.342, 6.805, 6.804], [7.456, 2.83, 9.565], [3.138, 9.321, 3.713], [8.749, 7.677, 2.041], [2.247, 7.008, 2.116], [2.008, 3.221, 0.376], [3.21, 6.362, 9.195], [9.371, 0.19, 3.132]]}}, "structure_relaxed_by_dft": {"cubic_cell_side_angstrom": 10.851, "positions_angstrom": {"H": [[10.198, 9.365, 5.204], [4.409, 2.413, 9.979], [10.025, 5.431, 2.834], [5.402, 9.17, 0.5], [8.007, 5.54, 10.434], [5.505, 2.848, 4.94], [5.209, 8.024, 9.18], [5.207, 0.68, 1.026], [5.875, 2.497, 2.279], [5.131, 10.187, 5.205], [6.653, 8.432, 4.281], [1.666, 8.973, 9.829], [0.267, 9.709, 0.94], [8.18, 7.735, 9.019], [7.312, 6.241, 8.168], [6.371, 3.855, 6.88], [10.046, 2.217, 10.585], [3.386, 2.24, 5.63], [8.6, 9.918, 3.598], [3.242, 10.11, 0.721], [4.212, 6.451, 8.139], [9.696, 5.343, 0.734], [5.97, 6.697, 10.076], [2.39, 0.85, 3.87], [0.408, 0.723, 10.822], [3.946, 1.717, 3.309], [7.788, 8.39, 2.946], [6.299, 10.297, 3.091], [3.859, 10.55, 3.262], [4.556, 4.542, 5.959], [7.083, 10.497, 10.761], [6.225, 7.549, 2.002], [2.551, 1.237, 1.074], [1.436, 6.888, 0.915], [8.455, 6.285, 1.766], [1.108, 5.054, 0.158], [2.99, 7.509, 10.023], [7.822, 6.709, 3.609]], "N": [[8.843, 3.015, 8.504], [2.123, 8.763, 2.484], [10.012, 3.893, 4.936], [2.099, 9.659, 5.149], [8.484, 8.144, 6.712], [10.179, 6.699, 5.077], [1.582, 3.115, 3.514], [7.752, 2.952, 0.478], [5.27, 1.536, 7.258], [7.654, 4.089, 3.248], [2.986, 7.047, 5.893], [8.454, 0.34, 6.673], [9.562, 9.843, 9.81], [2.473, 0.981, 7.726], [5.513, 5.911, 4.109], [1.623, 9.893, 9.401], [6.361, 9.766, 7.806], [6.207, 4.055, 9.324], [0.158, 10.702, 3.343], [4.3, 8.102, 3.892], [5.709, 7.436, 6.573], [8.773, 1.554, 4.051], [3.835, 5.03, 10.163], [10.518, 0.816, 8.29], [0.736, 3.241, 7.925], [3.53, 3.609, 7.829], [10.083, 5.471, 7.468], [0.611, 8.051, 7.076], [3.383, 3.565, 1.507], [10.582, 7.034, 9.721], [10.325, 7.94, 2.583], [3.812, 6.447, 1.793], [8.443, 8.435, 0.553], [9.973, 2.94, 2.206], [1.678, 4.517, 5.83], [7.819, 5.49, 5.77], [8.974, 0.464, 1.428], [7.299, 1.237, 9.043], [0.752, 1.603, 5.687], [1.791, 5.799, 8.397], [5.902, 4.896, 1.13], [4.497, 10.826, 9.427], [3.466, 9.091, 7.55], [1.538, 6.248, 3.461]], "Si": [[9.066, 3.177, 3.684], [8.436, 10.131, 0.279], [9.18, 2.108, 0.902], [0.876, 1.602, 7.43], [3.331, 3.042, 3.129], [9.251, 8.134, 9.906], [9.56, 5.303, 5.851], [1.284, 0.296, 4.622], [4.495, 3.7, 9.266], [0.788, 3.244, 5.051], [4.284, 4.631, 4.515], [7.657, 1.066, 5.284], [2.227, 8.496, 6.458], [3.013, 10.433, 8.578], [5.074, 7.082, 2.757], [0.148, 10.736, 9.638], [6.279, 2.559, 6.191], [1.992, 4.338, 7.521], [0.344, 6.689, 8.12], [6.472, 9.962, 4.571], [5.125, 8.563, 7.825], [10.187, 4.069, 8.543], [2.39, 5.784, 4.87], [4.632, 7.167, 5.288], [7.245, 5.508, 4.159], [10.63, 5.394, 10.453], [6.763, 3.568, 1.79], [3.669, 2.039, 7.07], [4.606, 10.406, 0.272], [7.602, 9.667, 6.593], [6.541, 5.396, 10.408], [10.063, 8.149, 5.997], [5.886, 0.427, 8.443], [0.791, 2.814, 2.051], [10.713, 6.544, 3.487], [4.159, 4.968, 0.983], [0.511, 9.308, 2.319], [8.824, 1.273, 8.074], [7.346, 6.805, 6.82], [7.448, 2.883, 9.569], [3.15, 9.362, 3.73], [8.681, 7.712, 2.025], [2.244, 7.079, 2.116], [2.301, 2.558, 0.344], [3.223, 6.307, 9.206], [9.333, 0.242, 3.119]]}}, "run_times": ["melt and quenches on learned NEPs in LAMMPS, and an anneal on PET-MAD-S 1.6, 6 runs (125 to 128 atoms): 4,061 to 9,654 s each on 4 vCPUs (AMD EPYC, Intel Xeon).", "r²SCAN+rVV10 relaxation in VASP, 6 runs (125 to 128 atoms): 672 to 2,228 s each on 16 vCPUs (AMD EPYC, Intel Xeon).", "r²SCAN response to a field in VASP, 4 runs (125 to 128 atoms): 443 to 1,374 s each on 16 vCPUs (AMD EPYC, Intel Xeon).", "r²SCAN+rVV10 force constants in VASP, 4 runs (125 to 128 atoms): 523 to 837 s each on 16 vCPUs (AMD EPYC, Intel Xeon).", "r²SCAN+rVV10 elastic constants in VASP, 6 runs (125 to 128 atoms): 887 to 1,952 s each on 16 vCPUs (AMD EPYC, Intel Xeon).", "HSE06 levels in VASP, 4 runs (125 to 128 atoms): 99 to 125 s each on 16 vCPUs (AMD EPYC, Intel Xeon).", "r²SCAN optical spectrum in VASP, 4 runs (125 to 128 atoms): 357 to 787 s each on 16 vCPUs (AMD EPYC, Intel Xeon)."]}